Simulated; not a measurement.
{"series": "Capture at the levels of N_O–Y_Zr in Hf₀.₅Zr₀.₅O₂ in hafnia's polar orthorhombic form, with Hf and Zr in alternate (001) planes", "what_changes": "the charge", "about": "These values are gathered from the members' own records, and the series may have further members that aren't given here. A pair of members is compared in the methods that have both. The methods disagree on it if two put it in opposite orders, each by more than any stated margin, and it's otherwise too close to tell if one is within that margin. Signs are counted likewise. A percentage is null where the mean size is within the margin. Agreement between methods doesn't show that they're right.", "quantities": [{"quantity": "the level above the valence band, in eV", "methods_and_checks": ["DFT, in supercells of 120 to 224 sites, with the screened hybrid HSE06, r²SCAN with 1/ε∞ of exact exchange (DD-r²SCAN), the middle-range hybrid HISS and plain r²SCAN. Each has its own band edges and its own curves, along the line between the two charges' minima. A small v is a vacancy. HSE06's levels passed their lab check, missing 55 measured ones, mostly in Si, Ge and GaN, by 0.13 eV on average (10% of the gap), while HISS's and r²SCAN's failed it. HSE06's differences within a host missed by 0.14 eV, nearly their own mean size, its only three in oxides were about 0.4 eV too shallow, and no gate oxide or silicon nitride was checked."], "members": [{"member": "(+3/+2)", "note": "It lies on site 1 of O's 4 kinds (1 Hf and 2 Zr at a mean 2.11 Å in the crystal). Its own record has further notes. In N_O–Y_Zr(+3), N has left its site. In N_O–Y_Zr(+2), N has left its site.", "HSE06": 1.45, "DD-r²SCAN": 1.8, "HISS": 1.95, "r²SCAN": 0.69}, {"member": "(+2/+1)", "note": "It lies on site 2 of O's 4 kinds (2 Hf and 1 Zr at a mean 2.11 Å in the crystal). Its own record has further notes. In N_O–Y_Zr(+2), N has left its site.", "HSE06": 1.81, "DD-r²SCAN": 1.97, "HISS": 2.28, "r²SCAN": 0.88}, {"member": "(+1/0)", "note": "It lies on site 2 of O's 4 kinds (2 Hf and 1 Zr at a mean 2.11 Å in the crystal).", "HSE06": 2.01, "DD-r²SCAN": 2.39, "HISS": 2.61}, {"member": "(0/-1)", "note": "It lies on site 2 of O's 4 kinds (2 Hf and 1 Zr at a mean 2.11 Å in the crystal). -1 is never the stable charge. Its own record has further notes.", "HSE06": 2.27, "DD-r²SCAN": 2.39, "HISS": 2.72, "r²SCAN": 1.28}]}, {"quantity": "the mean of the two charges' relaxation energies, in eV", "methods_and_checks": ["DFT, in supercells of 120 to 224 sites, with the screened hybrid HSE06, r²SCAN with 1/ε∞ of exact exchange (DD-r²SCAN), the middle-range hybrid HISS and plain r²SCAN. Each has its own band edges and its own curves, along the line between the two charges' minima. A small v is a vacancy. These missed their lab check: 20 in HSE06, mostly in GaN, were too large by 0.17 eV on average (53% of their mean), as an offset and not a factor, though changes within a host were good to 28%."], "members": [{"member": "(+3/+2)", "note": "It lies on site 1 of O's 4 kinds (1 Hf and 2 Zr at a mean 2.11 Å in the crystal). Its own record has further notes. In N_O–Y_Zr(+3), N has left its site. In N_O–Y_Zr(+2), N has left its site. r²SCAN's rests on an extended curve.", "HSE06": 1.45, "DD-r²SCAN": 1.5, "HISS": 1.56, "r²SCAN": 1.31}, {"member": "(+2/+1)", "note": "It lies on site 2 of O's 4 kinds (2 Hf and 1 Zr at a mean 2.11 Å in the crystal). Its own record has further notes. In N_O–Y_Zr(+2), N has left its site. HSE06's and r²SCAN's rest on an extended curve.", "HSE06": 3.18, "DD-r²SCAN": 3.14, "HISS": 3.37, "r²SCAN": 2.74}, {"member": "(+1/0)", "note": "It lies on site 2 of O's 4 kinds (2 Hf and 1 Zr at a mean 2.11 Å in the crystal).", "DD-r²SCAN": 1.35, "HISS": 1.41}, {"member": "(0/-1)", "note": "It lies on site 2 of O's 4 kinds (2 Hf and 1 Zr at a mean 2.11 Å in the crystal). -1 is never the stable charge. Its own record has further notes. HSE06's, DD-r²SCAN's, HISS's and r²SCAN's rest on an extended curve.", "HSE06": 3.24, "DD-r²SCAN": 3.35, "HISS": 3.66, "r²SCAN": 2.8}]}, {"quantity": "the classical barrier to capturing an electron, in eV, where the level is in the gap and the curves give one under 2.5", "methods_and_checks": ["DFT, in supercells of 120 to 224 sites, with the screened hybrid HSE06, r²SCAN with 1/ε∞ of exact exchange (DD-r²SCAN), the middle-range hybrid HISS and plain r²SCAN. Each has its own band edges and its own curves, along the line between the two charges' minima. A small v is a vacancy. These missed their lab check: half of 16 in HSE06 were 0.12 to 2.3 eV where the measured activation energy is under 0.09, so a high one doesn't show that the real capture is slow."], "members": [{"member": "(+3/+2)", "note": "It lies on site 1 of O's 4 kinds (1 Hf and 2 Zr at a mean 2.11 Å in the crystal). Its own record has further notes. In N_O–Y_Zr(+3), N has left its site. In N_O–Y_Zr(+2), N has left its site."}, {"member": "(+2/+1)", "note": "It lies on site 2 of O's 4 kinds (2 Hf and 1 Zr at a mean 2.11 Å in the crystal). Its own record has further notes. In N_O–Y_Zr(+2), N has left its site. HSE06's, HISS's and r²SCAN's rest on an extended curve.", "HSE06": 0.01, "HISS": 0.02, "r²SCAN": 0.01}, {"member": "(+1/0)", "note": "It lies on site 2 of O's 4 kinds (2 Hf and 1 Zr at a mean 2.11 Å in the crystal)."}, {"member": "(0/-1)", "note": "It lies on site 2 of O's 4 kinds (2 Hf and 1 Zr at a mean 2.11 Å in the crystal). -1 is never the stable charge. Its own record has further notes. HSE06's, DD-r²SCAN's, HISS's and r²SCAN's rest on an extended curve.", "HSE06": 0.07, "DD-r²SCAN": 0.02, "HISS": 0.09, "r²SCAN": 0.05}]}, {"quantity": "the classical barrier to capturing a hole, in eV, where the level is in the gap and the curves give one under 2.5", "methods_and_checks": ["DFT, in supercells of 120 to 224 sites, with the screened hybrid HSE06, r²SCAN with 1/ε∞ of exact exchange (DD-r²SCAN), the middle-range hybrid HISS and plain r²SCAN. Each has its own band edges and its own curves, along the line between the two charges' minima. A small v is a vacancy. These missed their lab check: half of 16 in HSE06 were 0.12 to 2.3 eV where the measured activation energy is under 0.09, so a high one doesn't show that the real capture is slow."], "members": [{"member": "(+3/+2)", "note": "It lies on site 1 of O's 4 kinds (1 Hf and 2 Zr at a mean 2.11 Å in the crystal). Its own record has further notes. In N_O–Y_Zr(+3), N has left its site. In N_O–Y_Zr(+2), N has left its site. DD-r²SCAN's and r²SCAN's rest on an extended curve.", "HSE06": 0.0, "DD-r²SCAN": 0.02, "HISS": 0.03, "r²SCAN": 0.07}, {"member": "(+2/+1)", "note": "It lies on site 2 of O's 4 kinds (2 Hf and 1 Zr at a mean 2.11 Å in the crystal). Its own record has further notes. In N_O–Y_Zr(+2), N has left its site.", "DD-r²SCAN": 0.07, "HISS": 0.07}, {"member": "(+1/0)", "note": "It lies on site 2 of O's 4 kinds (2 Hf and 1 Zr at a mean 2.11 Å in the crystal). DD-r²SCAN's rests on an extended curve.", "r²SCAN": 0.0}, {"member": "(0/-1)", "note": "It lies on site 2 of O's 4 kinds (2 Hf and 1 Zr at a mean 2.11 Å in the crystal). -1 is never the stable charge. Its own record has further notes.", "HSE06": 0.0, "DD-r²SCAN": 0.0, "HISS": 0.01}]}]}